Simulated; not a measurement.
{"formula": "TlGdS2", "space_group": "R-3m", "property": "electric field gradients and quadrupole couplings", "method": {"name": "r²SCAN+rVV10", "program": "dft", "known_error": "In our tests on 74 crystals, none a known magnet or with a U, 83 quadrupole couplings lay typically 10% from the measured ones, but small ones can be far off, and in four salts with nearly degenerate d orbitals Fe's Mössbauer splittings were mostly 1.6 to 3 times too large."}, "notes": ["The gradients are for atoms at rest. Vzz is the tensor's principal value of largest size. A coupling is the size of eQVzz/h, for the isotope's tabulated quadrupole moment Q (Stone, IAEA, INDC(NDS)-0833, 2021).", "Spin–orbit coupling is left out, which can move the gradients at and beside Tl and Gd. In our tests it moved some heavy elements' by next to nothing, and Bi's in Bi₂Se₃ by over half.", "The gradient at Gd is less sure than the known error says: in our tests on three metals, Gd's was 0.4 to 1.6 times the measured one.", "We haven't compared a gradient at Tl with measurement, so the known error doesn't cover it.", "The gradients are those of the magnetic state, whose order, uneven filling of the orbitals or slight distortion can give a site a gradient or an asymmetry that the structure's symmetry forbids. Where it makes a site's atoms differ, the largest is given. An NQR line leaves out the hyperfine field of that order, which would split it.", "The remaining notes are on the crystal's structure and ground state.", "The gap in r²SCAN+rVV10 is typically 20 to 30% too narrow, by our tests.", "With spin–orbit coupling a gap in r²SCAN+rVV10 is usually too narrow, so it needn't be nearer the real one than the gap without.", "r²SCAN+rVV10 can choose the wrong magnetic order, or give one to a crystal that really has none."], "caution": "The crystal's structure or ground state is in some doubt; see the notes after the results.", "values": {"sites": {"Tl": {"Vzz_1e21_V_per_m2": -7.11, "asymmetry": 0.0}, "Gd": {"Vzz_1e21_V_per_m2": 4.18, "asymmetry": 0.03, "isotope": "155Gd", "quadrupole_coupling_size_MHz": 128, "highest_NQR_line_MHz": 64.1}, "S": {"Vzz_1e21_V_per_m2": 1.16, "asymmetry": 0.01, "Vzz_axis": "along c", "isotope": "33S", "quadrupole_coupling_size_MHz": 1.94, "highest_NQR_line_MHz": 0.97}}}, "structure": {"cell": {"a": 4.039, "c": 22.327}, "sites": [["Tl", "3a", 0, 0, 0], ["Gd", "3b", 0, 0, 0.5], ["S", "6c", 0, 0, 0.2339]], "relaxed_in": "r²SCAN+rVV10", "starting_structure": "a calculated one from the Materials Project"}, "ground_state": {"method": "r²SCAN+rVV10", "program": "dft", "energy_above_hull_meV_per_atom": 0, "magnetic_order": "antiferromagnetic"}, "notes_on_the_results": {"notes": ["By Löwdin's projections, S's p orbital along the axis of Vzz holds 1.55 electrons, and the two across it 1.59 each on average. These counts move charge from anions to cations, so they compare only between sites with like neighbours, and to about 0.03 electron. In our tests an imbalance of under 0.2 electron followed the gradient poorly.", "The remaining notes are on the crystal's structure and ground state.", "In rougher runs, whose k-points may differ, another magnetic order has nearly the lowest one's energy, and a gap in r²SCAN+rVV10 that is about 0.4 eV wider."]}, "run_times": {"this_property": ["r²SCAN+rVV10 single point with electric field gradients (8 atoms, 200 k-points, spin-polarised): 18 s on 16 vCPUs (AMD EPYC).", "r²SCAN+rVV10 single point (8 atoms, 200 k-points, spin-polarised): 21 s on 16 vCPUs (AMD EPYC).", "Together these used 10 vCPU-minutes."]}}